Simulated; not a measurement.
{"formula": "TaSiAs", "space_group": "P4/nmm", "property": "dilute substitutional solute", "of": {"solute": "Cr"}, "method": {"name": "r²SCAN supercell, relaxed in a fixed cell and corrected for its strain", "program": "dft", "known_error": "In pure non-magnetic metals, plain r²SCAN missed 22 measured heats of solution by 0.13 eV on average and up to 0.5, 32 changes of volume by 0.6 Å³ and up to 3.8, with transition metals' the worst, and 18 bindings with a vacancy by 0.07 eV and up to 0.2, and all three heats at saturation were 0.3 to 0.7 eV too high; no compound was checked."}, "notes": ["One atom of Cr took the place of one of Ta or Si or As in a supercell of 48 atoms that repeats every 9.9 Å, and the atoms were relaxed in the fixed cell. Each of three unlike sites was calculated.", "The values leave out spin–orbit coupling."], "structure": {"origin_choice": 2, "cell": {"a": 3.502, "c": 7.869}, "sites": [["Ta", "2c", 0.25, 0.25, 0.2546], ["Si", "2a", 0.75, 0.25, 0], ["As", "2c", 0.25, 0.25, 0.6126]], "relaxed_in": "r²SCAN", "starting_structure": "a measured one from the Crystallography Open Database"}, "values": {"replaces": "Ta", "heat_of_solution_from_its_element_eV": 0.29, "chemical_potential_of_the_replaced_atom_for_that_heat_from_its_element_eV": -1.39, "heat_of_solution_at_saturation_eV": 0.93, "change_of_volume_Å3_per_solute_atom": -3.4, "solute_moment_μB": 2.3}, "ground_state": {"method": "r²SCAN", "program": "dft", "energy_above_hull_meV_per_atom": 0, "magnetic_order": "none"}, "notes_on_the_results": {"notes": ["Its heat of solution on Ta is 0.29 eV, counted from antiferromagnetic bcc Cr (space group Im-3m). That is for the growth of the host that favours the solute most, with a chemical potential, counted from the element at 0 K, of −1.39 eV for Ta, in equilibrium with solid SiAs (structure by analogy). The heat would be 1.67 eV on Si and 1.88 eV on As, in the growth that favours each. So those differences needn't be site preferences. The Cr prefers the site of Ta to that of Si by 1.62 eV where the host is grown poorest in Ta, the site of Ta to that of Si by 0.93 eV where it is poorest in Si, and the site of Ta to that of Si by 1.08 eV where it is poorest in As. At saturation the heat on Ta is 0.93 eV, with chemical potentials, counted from the elements at 0 K, of −0.64 eV for Cr and −1.39 eV for Ta, in equilibrium with solid CrAs from the Materials Project, solid SiAs (structure by analogy) and solid CrSi₂ from the Materials Project. That heat depends on how stable solid SiAs really is, for which only a predicted structure was used. The higher the heat at saturation, the less dissolves. r²SCAN puts the magnetic metal Cr too low in energy beside many of its compounds, so a heat that is counted from it may be some tenths of an eV too high, above all where the solute loses its moment.", "With the Cr on Ta, relaxing moves the nearest atoms: 4 Si by 0.03 Å inwards; 5 As by 0.05 Å inwards on average. The Cr ends 0.11 Å off the site, and as nearest neighbours has 4 Si at 2.55 Å and 5 As at 2.66 to 2.92 Å. By the cell's stress and the host's bulk modulus, each atom of Cr would shrink the crystal by 3.4 Å³, or 21% of a mean atom's volume. The Cr has a moment of 2.29 μB. A real solute's may fluctuate or be screened, which this calculation can't show, and its size and heat depend on it. The cell has a net moment of 2.13 μB, along the solute's.", "On Si the Cr would change the volume by +3.8 Å³, has a moment of 2.77 μB, and has 4 Si at 2.46 Å and 4 Ta at 2.72 Å. On As it would change the volume by +0.6 Å³, has a moment of 3.40 μB, and has 5 Ta at 2.69 to 2.82 Å and 4 As at 2.84 Å.", "No site between the atoms was calculated. Each cell was relaxed again after the Cr had been pushed 0.3 Å off its place, so that no symmetry could hold it. That gained no more than 0.02 eV. A lower form may still have been missed. Zero-point motion and the entropy of vibrations are left out."]}, "run_times": {"this_property": ["Choice of a supercell: 2 s on 16 vCPUs (AMD EPYC).", "r²SCAN single point, 3 runs (6 atoms, 1,600 k-points): 12 to 14 s each on 4 vCPUs (AMD EPYC), summing to 39 s.", "r²SCAN single point, 6 runs (48 atoms, spin-polarised): from 24 s (3×3×3 k-mesh) to 2.1 min (200 k-points) on 16 vCPUs (AMD EPYC), summing to 7.0 min.", "r²SCAN relaxation in a fixed cell, 12 runs (48 atoms, 3×3×3 k-mesh): from 15 s (4 steps) to 2.0 min (spin-polarised, 5 steps) on 16 vCPUs (AMD EPYC), summing to 9.9 min.", "Together these used 4.6 vCPU-hours.", "Its runs, timed or not, include those on the perfect crystal, but not any shared ones behind its elements' energies and its competing phases."]}}